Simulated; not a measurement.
{"formula": "PdAuZn", "space_group": "Cm", "property": "orbital make-up of the electronic states", "method": {"name": "r²SCAN, with Löwdin's projections of the states", "program": "our DFT code", "known_error": "In our tests on 61 crystals, our DFT code and VASP agreed within 0.05 eV on a centre and 1 point on a share nine times in ten, but another choice of orbitals often changes a share by 10 to 60% of itself, and typically moves a centre by 0.1 eV, or by 0.3 for an early metal's d and 0.7 for a metal's p."}, "notes": ["Our DFT code projects the states on free atoms' orbitals, made orthogonal by Löwdin's method, and our own script averages over energy, so counts and shares are approximate.", "A shell's centre is the mean energy of the middle 80% of its filled states, over all its element's atoms, and its marks are the means around their 10% and 90% points. Its count includes its share of the bonds, so a formally empty shell has one too.", "In our tests against measurement (in arXiv:1505.05245 and arXiv:2007.11150), r²SCAN put the d states of Zn and Cd 1.6 to 3.2 eV too high.", "Energies are from the Fermi level, and states are counted down to −12 eV, or −17 for Zn 3d. A shell may have gaps between its marks, so its centre is a mean and needn't be a level. Weight in a distant band can pull a mark far out, and the centre too.", "Densities of states are of both spins, and are converged to about 5%, except beside narrow peaks and in dips. Those at the Fermi level are averaged over about 0.1 eV, so beside a steep edge they take in its tail.", "These states are calculated without spin–orbit coupling, which would split Au 5d."], "caution": "Some of these results are doubtful; see the notes after them.", "structure": {"cell": {"a": 8.578, "b": 3.954, "c": 5.572, "beta": 103.74}, "sites": [["Pd", "2a", 0, 0, 0], ["Pd", "2a", 0.3231, 0, 0.6893], ["Au", "2a", 0.3271, 0, 0.1859], ["Au", "2a", 0.6531, 0, 0.3757], ["Zn", "2a", 0.6659, 0, 0.8682], ["Zn", "2a", 0.9851, 0, 0.5243]], "relaxed_in": "r²SCAN", "starting_structure": "a calculated one from the Open Quantum Materials Database"}, "values": {"filled_shells": {"Pd 4d": {"electrons_per_atom": 9.5, "centre_eV": -2.87, "lower_mark_eV": -5.3, "upper_mark_eV": -1.5}, "Au 5d": {"electrons_per_atom": 9.8, "centre_eV": -4.8, "lower_mark_eV": -6.6, "upper_mark_eV": -2.5}, "Zn 3d": {"electrons_per_atom": 10.0, "centre_eV": -7.5, "lower_mark_eV": -7.8, "upper_mark_eV": -6.6}}, "states_at_the_fermi_level_per_eV_per_atom": 0.21, "mean_states_per_eV_per_atom_in_ranges_from_the_fermi_level": {"−1.5 to 0 eV": 0.37, "−0.3 to 0 eV": 0.21, "0 to 0.3 eV": 0.23, "0 to 1.5 eV": 0.28}, "shares_at_the_fermi_level_percent": {"Pd 4d": 22, "Au 5d": 9, "Zn 3d": 1, "the rest": 68}, "states_at_the_fermi_level_per_eV_per_atom_of_its_element": {"Pd 4d": 0.14, "Au 5d": 0.058, "Zn 3d": 0.005}}, "ground_state": {"method": "r²SCAN", "program": "our DFT code", "energy_above_hull_meV_per_atom": 31, "magnetic_order": "none"}, "notes_on_the_results": {"notes": ["Within 1.5 eV of the Fermi level the density of states, per eV and atom and averaged over about 0.1 eV, is highest (0.82) at the lower end of that range. Within 1.5 eV of the Fermi level it is lowest (0.21) at the Fermi level.", "The rest of the states lies in shells that aren't named, such as most elements' outer s, or in no orbital, as between the atoms. At the Fermi level it is so large that the named shells are a poor description. Most metals' empty p shells aren't projected on, so their neighbours' counts and shares take in part of that weight."]}, "run_times": {"this_property": ["Our DFT code, r²SCAN single point with density of states (6 atoms, 700 k-points, 3,888-point k-mesh for the density of states): 55 s on 16 vCPUs (AMD EPYC)."]}}